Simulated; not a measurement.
{"formula": "Pt3AuB", "space_group": "C2/m", "property": "Mössbauer parameters", "of": {"nucleus": "197Au"}, "method": {"name": "r²SCAN", "program": "dft", "known_error": "Those of linear gold(I) were 11 to 38% too small, and those of square-planar gold(III) up to 1.9 mm/s off, most of all where the measured one is near zero."}, "notes": ["Spin–orbit coupling is left out, which can move the gradients at and beside Pt and Au. In our tests it moved some heavy elements' by next to nothing, and Bi's in Bi₂Se₃ by over half."], "values": {"sites": {"Au": {"isomer_shift_mm_per_s": null, "quadrupole_splitting_mm_per_s": 1.29, "Vzz_1e21_V_per_m2": 11.8, "asymmetry": 0.39, "Vzz_axis": "towards a neighbouring Au"}}}, "structure": {"cell": {"a": 5.595, "b": 9.791, "c": 5.509, "beta": 104.45}, "sites": [["Pt", "4i", 0.0617, 0, 0.2673], ["Pt", "8j", 0.1845, 0.2499, 0.7337], ["Au", "4i", 0.4361, 0, 0.736], ["B", "4g", 0, 0.1645, 0]], "relaxed_in": "r²SCAN", "starting_structure": "a calculated one from the Alexandria database"}, "ground_state": {"method": "r²SCAN", "program": "dft", "energy_above_hull_meV_per_atom": 0, "magnetic_order": "none"}, "notes_on_the_results": {"notes": ["The parameters are for atoms at rest. Velocities are for the γ ray of 77.3 keV. The splitting has the sign of eQVzz, for the ground level's tabulated quadrupole moment Q of +547 mb (Stone, IAEA, INDC(NDS)-0833, 2021).", "At Au the isomer shift comes out as −0.40 mm/s.", "By Löwdin's projections in the DFT code, Au's d orbitals hold 9.72 electrons, and dxy + dx²−y² − (dxz + dyz)/2 − dz² is −0.05, with z along the axis of Vzz. These counts move charge from anions to cations, so they compare only between sites with like neighbours, and to about 0.03 electron. A positive imbalance makes Vzz more positive, but uneven p orbitals, which aren't counted, often outweigh it.", "The isomer shift is against a source in Pt, from the density at the nucleus by a straight line that is fitted to the measured shifts of 12 sites. It misses those by nearly a fifth of their range, so the shift isn't given as a value."]}, "run_times": {"this_property": ["r²SCAN single point with electric field gradients (10 atoms, 2,880 k-points): 1.8 min on 16 vCPUs (Intel Xeon).", "r²SCAN single point with electric field gradients on a coarser k-mesh as a check (10 atoms, 1,440 k-points): 2.0 min on 4 vCPUs (Intel Xeon).", "r²SCAN single point (10 atoms, 600 k-points): 22 s on 16 vCPUs (Intel Xeon).", "Together these used 43 vCPU-minutes."]}}